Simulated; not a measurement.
{"formula": "Pm2O3", "space_group": "Ia-3", "property": "infrared spectrum", "method": {"name": "r²SCAN, from the harmonic vibrations at Γ and the Born charges", "program": "our DFT code", "known_error": "In our tests of r²SCAN on 200 measured infrared and Raman lines of 41 crystals, half of the frequencies were within 1.6% and nine in ten within 7%, soft ones worst, but no intensity was compared with a measurement; none of those tests used our PAW files with 4f in the core."}, "notes": ["By symmetry, the optical modes are 4Ag + 4Eg + 14Tg, seen in Raman spectra alone; 16Tu, seen in infrared spectra alone; and 5Au + 5Eu, seen in neither.", "Only a few kinds of bond are examined in naming a mode's motion, so it may also stretch others.", "The lines are at their harmonic, transverse frequencies. Stability away from Γ wasn't calculated. Intensities are areas, averaged over directions and for a mole of the formula as it's written. A relative one has the largest as 100, and is null where symmetry forbids the line. Only the main shares of the kinetic energy are given.", "The remaining notes are on the crystal's structure and ground state.", "Pm is calculated as trivalent, with its 4f electrons held in the core, so their moment and levels are left out. Its PAW file is pslibrary's, regenerated with an added f projector that was set by agreement with VASP.", "The gap in r²SCAN is usually too narrow, but the 4f levels that are left out, above all Pr's and Tb's, can really lie inside a wide gap, and make the real one narrower still."], "values": {"infrared_active_lines": 16, "strongest_line_cm-1": 259, "its_intensity_km_per_mol": 1787, "total_intensity_km_per_mol": 4253, "highest_polar_longitudinal_frequency_cm-1": 575, "lines": [{"frequency_cm-1": 79, "symmetry": "Au", "relative_intensity": null, "raman_active": false, "kinetic_energy": "Pm 95%"}, {"frequency_cm-1": 86, "symmetry": "Tu", "relative_intensity": 0, "raman_active": false, "kinetic_energy": "Pm 94%"}, {"frequency_cm-1": 95, "symmetry": "Eu", "relative_intensity": null, "raman_active": false, "kinetic_energy": "Pm 95%"}, {"frequency_cm-1": 96, "symmetry": "Tg", "relative_intensity": null, "raman_active": true, "kinetic_energy": "Pm 94%"}, {"frequency_cm-1": 100, "symmetry": "Tg", "relative_intensity": null, "raman_active": true, "kinetic_energy": "Pm 95%"}, {"frequency_cm-1": 115, "symmetry": "Tu", "relative_intensity": 0, "raman_active": false, "kinetic_energy": "Pm 96%"}, {"frequency_cm-1": 120, "symmetry": "Ag", "relative_intensity": null, "raman_active": true, "kinetic_energy": "Pm 94%"}, {"frequency_cm-1": 126, "symmetry": "Tu", "relative_intensity": 0, "raman_active": false, "kinetic_energy": "Pm 96%"}, {"frequency_cm-1": 133, "symmetry": "Tu", "relative_intensity": 0, "raman_active": false, "kinetic_energy": "Pm 98%"}, {"frequency_cm-1": 139, "symmetry": "Tg", "relative_intensity": null, "raman_active": true, "kinetic_energy": "Pm 96%"}, {"frequency_cm-1": 147, "symmetry": "Tu", "relative_intensity": 0, "raman_active": false, "kinetic_energy": "Pm 96%"}, {"frequency_cm-1": 149, "symmetry": "Eg", "relative_intensity": null, "raman_active": true, "kinetic_energy": "Pm 95%"}, {"frequency_cm-1": 175, "symmetry": "Au", "relative_intensity": null, "raman_active": false, "kinetic_energy": "Pm 94%"}, {"frequency_cm-1": 180, "symmetry": "Tg", "relative_intensity": null, "raman_active": true, "kinetic_energy": "Pm 94%"}, {"frequency_cm-1": 184, "symmetry": "Tu", "relative_intensity": 0, "raman_active": false, "kinetic_energy": "Pm 92%"}, {"frequency_cm-1": 185, "symmetry": "Eu", "relative_intensity": null, "raman_active": false, "kinetic_energy": "Pm 95%"}, {"frequency_cm-1": 186, "symmetry": "Tg", "relative_intensity": null, "raman_active": true, "kinetic_energy": "Pm 95%"}, {"frequency_cm-1": 225, "symmetry": "Tu", "relative_intensity": 0, "raman_active": false, "kinetic_energy": "Pm 99%"}, {"frequency_cm-1": 259, "symmetry": "Tu", "relative_intensity": 100, "raman_active": false, "kinetic_energy": "O 88%", "motion": "stretches Pm–O"}, {"frequency_cm-1": 278, "symmetry": "Au", "relative_intensity": null, "raman_active": false, "kinetic_energy": "O 96%", "motion": "stretches Pm–O"}, {"frequency_cm-1": 288, "symmetry": "Tu", "relative_intensity": 19, "raman_active": false, "kinetic_energy": "O 91%", "motion": "stretches Pm–O"}, {"frequency_cm-1": 292, "symmetry": "Tg", "relative_intensity": null, "raman_active": true, "kinetic_energy": "O 95%", "motion": "stretches Pm–O"}, {"frequency_cm-1": 296, "symmetry": "Tg", "relative_intensity": null, "raman_active": true, "kinetic_energy": "O 98%", "motion": "stretches Pm–O"}, {"frequency_cm-1": 302, "symmetry": "Tu", "relative_intensity": 17, "raman_active": false, "kinetic_energy": "O 95%", "motion": "stretches Pm–O"}, {"frequency_cm-1": 307, "symmetry": "Eg", "relative_intensity": null, "raman_active": true, "kinetic_energy": "O 98%", "motion": "stretches Pm–O"}, {"frequency_cm-1": 317, "symmetry": "Eu", "relative_intensity": null, "raman_active": false, "kinetic_energy": "O 97%", "motion": "stretches Pm–O"}, {"frequency_cm-1": 321, "symmetry": "Tu", "relative_intensity": 8, "raman_active": false, "kinetic_energy": "O 98%", "motion": "stretches Pm–O"}, {"frequency_cm-1": 330, "symmetry": "Tg", "relative_intensity": null, "raman_active": true, "kinetic_energy": "O 98%", "motion": "stretches Pm–O"}, {"frequency_cm-1": 334, "symmetry": "Tu", "relative_intensity": 73, "raman_active": false, "kinetic_energy": "O 94%", "motion": "stretches Pm–O"}, {"frequency_cm-1": 342, "symmetry": "Ag", "relative_intensity": null, "raman_active": true, "kinetic_energy": "O 98%"}, {"frequency_cm-1": 359, "symmetry": "Tg", "relative_intensity": null, "raman_active": true, "kinetic_energy": "O 97%", "motion": "stretches Pm–O"}, {"frequency_cm-1": 365, "symmetry": "Eu", "relative_intensity": null, "raman_active": false, "kinetic_energy": "O 96%", "motion": "stretches Pm–O"}, {"frequency_cm-1": 365, "symmetry": "Eg", "relative_intensity": null, "raman_active": true, "kinetic_energy": "O 97%", "motion": "stretches Pm–O"}, {"frequency_cm-1": 368, "symmetry": "Tg", "relative_intensity": null, "raman_active": true, "kinetic_energy": "O 96%", "motion": "stretches Pm–O"}, {"frequency_cm-1": 371, "symmetry": "Tu", "relative_intensity": 9, "raman_active": false, "kinetic_energy": "O 98%", "motion": "stretches Pm–O"}, {"frequency_cm-1": 387, "symmetry": "Ag", "relative_intensity": null, "raman_active": true, "kinetic_energy": "O 96%", "motion": "stretches Pm–O"}, {"frequency_cm-1": 405, "symmetry": "Tg", "relative_intensity": null, "raman_active": true, "kinetic_energy": "O 97%", "motion": "stretches Pm–O"}, {"frequency_cm-1": 412, "symmetry": "Au", "relative_intensity": null, "raman_active": false, "kinetic_energy": "O 97%", "motion": "stretches Pm–O"}, {"frequency_cm-1": 418, "symmetry": "Tu", "relative_intensity": 3, "raman_active": false, "kinetic_energy": "O 99%", "motion": "stretches Pm–O"}, {"frequency_cm-1": 433, "symmetry": "Tg", "relative_intensity": null, "raman_active": true, "kinetic_energy": "O 99%", "motion": "stretches Pm–O"}, {"frequency_cm-1": 440, "symmetry": "Tu", "relative_intensity": 0, "raman_active": false, "kinetic_energy": "O 99%", "motion": "stretches Pm–O"}, {"frequency_cm-1": 476, "symmetry": "Au", "relative_intensity": null, "raman_active": false, "kinetic_energy": "O 97%", "motion": "stretches Pm–O"}, {"frequency_cm-1": 505, "symmetry": "Tg", "relative_intensity": null, "raman_active": true, "kinetic_energy": "O 97%", "motion": "stretches Pm–O"}, {"frequency_cm-1": 527, "symmetry": "Tu", "relative_intensity": 7, "raman_active": false, "kinetic_energy": "O 97%", "motion": "stretches Pm–O"}, {"frequency_cm-1": 536, "symmetry": "Ag", "relative_intensity": null, "raman_active": true, "kinetic_energy": "O 100%", "motion": "stretches Pm–O"}, {"frequency_cm-1": 543, "symmetry": "Eg", "relative_intensity": null, "raman_active": true, "kinetic_energy": "O 100%", "motion": "stretches Pm–O"}, {"frequency_cm-1": 552, "symmetry": "Eu", "relative_intensity": null, "raman_active": false, "kinetic_energy": "O 97%", "motion": "stretches Pm–O"}, {"frequency_cm-1": 557, "symmetry": "Tg", "relative_intensity": null, "raman_active": true, "kinetic_energy": "O 98%", "motion": "stretches Pm–O"}]}, "structure": {"cell": {"a": 11.032}, "sites": [["Pm", "8a", 0, 0, 0], ["Pm", "24d", 0.2811, 0, 0.25], ["O", "48e", 0.1001, 0.1407, 0.6288]], "relaxed_in": "r²SCAN", "starting_structure": "a calculated one from the Materials Project"}, "ground_state": {"method": "r²SCAN", "program": "our DFT code", "energy_above_hull_meV_per_atom": 0, "magnetic_order_without_4f_moments": "none"}, "notes_on_the_results": {"notes": ["The Born charges, as means over directions and each element's atoms, are 3.84 for Pm and −2.56 for O. A line's dipole needn't follow from the mean Born charges, since their principal values run from 2.95 to 4.51 for Pm. A flat surface's strongest phonon polariton, at which the permittivity is −1, lies at 551 cm⁻¹, and most of its motion is that of lines of higher frequency than the one at 259 cm⁻¹."]}, "run_times": {"this_property": ["Our DFT code, r²SCAN DFPT Γ-point phonons, permittivity and Born charges with their ground state (40 atoms, 3×3×3 k-mesh): 13 min on 16 vCPUs (AMD EPYC)."]}}